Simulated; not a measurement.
{"formula": "KCu3S2", "space_group": "C2/m", "property": "electric field gradients and quadrupole couplings", "method": {"name": "r²SCAN", "program": "dft", "known_error": "In our tests on 74 crystals, 83 quadrupole couplings of various elements lay typically 10% from the measured ones, and within 25% four times in five, though small ones can be far off."}, "notes": ["The gradients are for atoms at rest. Vzz is the tensor's principal value of largest size. A coupling is the size of eQVzz/h, for the isotope's tabulated quadrupole moment Q (Stone, IAEA, INDC(NDS)-0833, 2021). A site's number counts its element's sites in the structure's order.", "The remaining notes are on the crystal's structure and ground state.", "A real form can lie above another if it is made at high pressure or temperature. DFT can also misrank two forms, as r²SCAN puts rutile above anatase, and hcp Co above bcc.", "r²SCAN puts Cu's and Ag's filled d levels too high, so such a compound's gap is typically 0.6 to 1.1 eV too narrow, and can close."], "values": {"sites": {"K": {"Vzz_1e21_V_per_m2": -1.42, "asymmetry": 0.21, "isotope": "39K", "quadrupole_coupling_size_MHz": 2.06, "highest_NQR_line_MHz": 1.04}, "Cu1": {"Vzz_1e21_V_per_m2": 7.04, "asymmetry": 0.41, "Vzz_axis": "at 79° to its shortest bond (to S)", "isotope": "63Cu", "quadrupole_coupling_size_MHz": 37.4, "highest_NQR_line_MHz": 19.2}, "Cu2": {"Vzz_1e21_V_per_m2": -5.28, "asymmetry": 0.53, "Vzz_axis": "at 29° to its shortest bond (to S)", "isotope": "63Cu", "quadrupole_coupling_size_MHz": 28.1, "highest_NQR_line_MHz": 14.7}, "Cu3": {"Vzz_1e21_V_per_m2": 6.03, "asymmetry": 0.05, "Vzz_axis": "at 76° to its shortest bond (to S)", "isotope": "63Cu", "quadrupole_coupling_size_MHz": 32.1, "highest_NQR_line_MHz": 16.0}, "S1": {"Vzz_1e21_V_per_m2": 1.84, "asymmetry": 0.68, "isotope": "33S", "quadrupole_coupling_size_MHz": 3.08, "highest_NQR_line_MHz": 1.65}, "S2": {"Vzz_1e21_V_per_m2": -1.64, "asymmetry": 0.31, "isotope": "33S", "quadrupole_coupling_size_MHz": 2.76, "highest_NQR_line_MHz": 1.4}}}, "structure": {"cell": {"a": 14.52, "b": 3.869, "c": 8.246, "beta": 113.04}, "sites": [["K", "4i", 0.1338, 0, 0.0434], ["Cu", "4i", 0.0649, 0, 0.4115], ["Cu", "4i", 0.31, 0, 0.5799], ["Cu", "4i", 0.4061, 0, 0.3614], ["S", "4i", 0.1935, 0, 0.691], ["S", "4i", 0.4774, 0, 0.7589]], "relaxed_in": "r²SCAN", "starting_structure": "a measured one from the Crystallography Open Database"}, "ground_state": {"method": "r²SCAN", "program": "dft", "energy_above_hull_meV_per_atom": 23, "magnetic_order": "none"}, "notes_on_the_results": {"notes": ["By Löwdin's projections, Cu1's d orbitals hold 9.81 electrons, and dxy + dx²−y² − (dxz + dyz)/2 − dz² is −0.02, with z along the axis of Vzz; Cu2's d orbitals hold 9.82 electrons, and dxy + dx²−y² − (dxz + dyz)/2 − dz² is +0.07, with z along the axis of Vzz; Cu3's d orbitals hold 9.81 electrons, and dxy + dx²−y² − (dxz + dyz)/2 − dz² is −0.01, with z along the axis of Vzz. These counts move charge from anions to cations, so they compare only between sites with like neighbours, and to about 0.03 electron. A positive imbalance makes Vzz more positive, but uneven p orbitals, which aren't counted, often outweigh it.", "The remaining notes are on the crystal's structure and ground state.", "The crystal lies 23 meV per atom above another structure of this formula, one built by analogy with a form of CsCu₃S₂, in space group P-3m1."]}, "run_times": {"this_property": ["r²SCAN single point with electric field gradients (12 atoms, 200 k-points): 30 s on 4 vCPUs (AMD EPYC).", "r²SCAN single point (12 atoms, 200 k-points): 44 s on 4 vCPUs (AMD EPYC).", "Together these used 4.9 vCPU-minutes."]}}